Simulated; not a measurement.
{"formula": "Y2ScPt4Ga3", "space_group": "P-4m2", "property": "relaxed structure and formation energy", "method": {"name": "r²SCAN", "program": "our DFT code", "known_error": "On alloys and other crystals with few anions or none in our tests, it missed measured formation enthalpies by 0.05 eV per atom and volumes by 1.5% on average. Its competing phases and elements may have used any of our builds. Put on one zero, their energies agreed within 0.13 meV per atom in nine of ten, but about one magnetic run in fifty ended in another state."}, "notes": ["A learned potential took the relaxation's first steps, and DFT finished it. No distortion of lower symmetry was looked for, except any that an order of spins or orbitals brings, so the crystal may be unstable against one.", "The values with spin–orbit coupling rest on a further run, with no atom moved. All the others leave it out. In our tests on six compounds, our DFT code and VASP differed by 0.01 eV per atom on average in the coupling's effect on the formation energy.", "The hull is built from a list of measured and predicted phases of these elements, in the same method. Most of those were relaxed by a learned potential and then loosely by DFT, which in a few left the potential's cell as it was.", "In our tests the cohesive energies of 22 transition metals missed by 0.4 eV per atom on average, and a compound carries its elements' errors in proportion.", "The states at the Fermi level are averaged over about 0.1 eV.", "A label such as Pt1 counts that element's sites, in the structure's order.", "Our list of phases has no other structure of this formula, so none was compared."], "values": {"formation_energy_eV_per_atom": -1.096, "energy_above_hull_meV_per_atom": 75, "cohesive_energy_eV_per_atom": 5.45, "band_gap_eV": 0.0, "states_at_fermi_level_per_eV_per_atom": 0.56, "unenhanced_sommerfeld_coefficient_mJ_per_K2_per_mol_of_atoms": 1.32, "density_g_per_cm3": 10.66, "volume_Å3_per_atom": 18.88, "magnetic_order": "none", "formation_energy_with_spin_orbit_eV_per_atom": -1.082, "band_gap_with_spin_orbit_eV": 0.0, "states_at_fermi_level_with_spin_orbit_per_eV_per_atom": 0.55, "dimensions_of_bonding": 3, "is_polar": false, "nearest_neighbours_Å": {"Pt–Ga": 2.46, "Sc–Pt": 2.67, "Y–Ga": 3.12}, "neighbours": {"Y": "6 Ga (4 at 3.12 and 2 at 3.63 Å), 8 Pt (4 at 3.15 and 4 at 3.36 Å) and 2 Sc at 3.63 Å", "Sc": "4 Pt at 2.67 Å, 4 Ga at 2.88 Å and 4 Y at 3.63 Å", "Pt1 and Pt2": "4 Ga at 2.52 Å, 4 Pt at 2.88 Å and 4 Y at 3.36 Å [distorted cuboctahedron]", "Pt3": "3 Ga (1 at 2.46 and 2 at 2.67 Å), 2 Sc at 2.67 Å and 4 Y at 3.15 Å", "Ga1": "4 Pt at 2.67 Å, 4 Sc at 2.88 Å and 4 Y at 3.63 Å", "Ga2": "5 Pt (1 at 2.46 and 4 at 2.52 Å) and 4 Y at 3.12 Å"}, "lowest_mixture_of_other_formulas": [{"formula": "Y4Pt7Ga6", "space_group": "Im-3m", "share_of_atoms": 0.425, "formation_energy_eV_per_atom": -1.127, "structure_is_from": "our own calculations"}, {"formula": "YPtGa", "space_group": "Pnma", "share_of_atoms": 0.3, "formation_energy_eV_per_atom": -1.203, "structure_is_from": "the Materials Project"}, {"formula": "Sc4Pt7Ga6", "space_group": "Im-3m", "share_of_atoms": 0.142, "formation_energy_eV_per_atom": -1.093, "structure_is_from": "Alexandria"}, {"formula": "ScPt", "space_group": "Cmcm", "share_of_atoms": 0.133, "formation_energy_eV_per_atom": -1.32, "structure_is_from": "OQMD"}], "energy_above_that_mixture_meV_per_atom": 75}, "structure": {"cell": {"a": 4.08, "c": 11.342}, "sites": [["Y", "2g", 0, 0.5, 0.2643], ["Sc", "1a", 0, 0, 0], ["Pt", "1c", 0.5, 0.5, 0.5], ["Pt", "1d", 0, 0, 0.5], ["Pt", "2g", 0, 0.5, 0.848], ["Ga", "1b", 0.5, 0.5, 0], ["Ga", "2g", 0, 0.5, 0.6306]], "relaxed_in": "r²SCAN", "before_relaxation": {"source": "a calculated one from the Alexandria database", "space_group": "P-4m2", "cell": {"a": 4.101, "c": 11.459}, "sites": [["Y", "2g", 0, 0.5, 0.2657], ["Sc", "1a", 0, 0, 0], ["Pt", "1c", 0.5, 0.5, 0.5], ["Pt", "1d", 0, 0, 0.5], ["Pt", "2g", 0, 0.5, 0.8483], ["Ga", "1b", 0.5, 0.5, 0], ["Ga", "2g", 0, 0.5, 0.6314]]}}, "notes_on_the_results": {"notes": ["The formation energy is relative to hcp Y (ferromagnetic in r²SCAN, unlike the real metal; the moments lower that metal by about 40 meV per Y atom), hcp Sc (ferromagnetic in r²SCAN, unlike the real metal; the moments lower that metal by about 40 meV per Sc atom), fcc Pt and α-Ga.", "The ScPt in the mixture lies 15 meV per atom below a measured form, which is in space group Pm-3m (COD 1523662).", "No lower state came from starting with parallel spins."]}, "run_times": {"relaxation_and_ground_state": ["The learned potential PET-MAD, first guess at the structure, which DFT may not use (10 atoms): 11 s on 4 vCPUs (Intel Xeon).", "Our DFT code, r²SCAN single point, 5 runs (10 atoms): from 10 s (50 k-points, spin-polarised) to 38 s (432 k-points) on 4 vCPUs, summing to 1.9 min.", "Our DFT code, r²SCAN relaxation (10 atoms, 196 k-points, 5 steps): 17 s on 4 vCPUs (AMD EPYC).", "Our DFT code, r²SCAN relaxation (10 atoms, 432 k-points, 4 steps): 14 s on 16 vCPUs (AMD EPYC).", "Our DFT code, r²SCAN single point with band energies (10 atoms, 256 k-points, bands at 115 k-points): 36 s on 16 vCPUs (Intel Xeon).", "Our DFT code, r²SCAN single point with density of states (10 atoms, 147 k-points, 1,176-point k-mesh for the density of states): 22 s on 4 vCPUs (AMD EPYC).", "Our DFT code, r²SCAN+SOC single point with density of states (10 atoms, 147 k-points, 1,176-point k-mesh for the density of states): 49 s on 16 vCPUs (Intel Xeon).", "Together these used 38 vCPU-minutes."]}}